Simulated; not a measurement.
{"series": "Fluorite oxides with 2 Er on cation sites and 1 anion vacancy, in a cell of 32 formula units, as a (001) film at +2% strain", "what_changes": "the host", "about": "These values are gathered from the members' own records, and the series may have further members that aren't given here. A pair of members is compared in the methods that have both. The methods disagree on it if two put it in opposite orders, each by more than any stated margin, and it's otherwise too close to tell if one is within that margin. Signs are counted likewise. A percentage is null where the mean size is within the margin. Agreement between methods doesn't show that they're right.", "quantities": [{"quantity": "the monoclinic (P2₁/c) phase's energy over that of the polar phase in the film's named orientation, in meV per formula unit", "methods_and_checks": ["DFT, from structures that the learned potential PET-MAD proposed. Each semilocal functional has its own relaxations, and any other method is a single point on those of r²SCAN+rVV10. A film is a bulk cell, strained from its own composition's stress-free polar phase. This phase takes its lowest orientation on that plane in r²SCAN+rVV10, while the polar one that it's set against isn't turned. The other methods mostly keep that orientation, which needn't be their lowest. The nearest checks against measurements follow, for r²SCAN+rVV10. The tetragonal phase's energy over the monoclinic's at 0 K, against the heats of that change in hot HfO2 and ZrO2: 28% too high on 2 values (mark 30%); the change is 98% off. This missed our marks. Whether the dopants with which one lab found a high remanent polarisation (Y, La, Sr, Ba, Nd, Sm and Er) favour polar over monoclinic HfO2, at 6.25%, more than those with a low one (Al, Ga, In, Mg, Co and Ni): 42 of 42 pairs go the right way. This met our marks. The order within either group wasn't tested. Which way HfO2's phases move with more Y, Sr, Ba, Mg or Ce, against experiment: 5 of 6 go the right way. This met our marks. The wrong one is Mg's."], "members": [{"member": "Hf0.5Zr0.5O2", "r²SCAN+rVV10": -62.0, "r²SCAN": -79.0, "PBEsol": -78.4, "LDA": -66.7, "HSE06": -88.6}, {"member": "HfO2", "r²SCAN+rVV10": -67.8, "r²SCAN": -85.6, "PBEsol": -83.2, "LDA": -72.6, "HSE06": -86.0}, {"member": "ZrO2", "r²SCAN+rVV10": -58.1, "r²SCAN": -74.5, "PBEsol": -75.3, "LDA": -63.2, "HSE06": -92.0}], "agreement": {"margin": 2.0, "all methods": {"on_each_member's_sign": {"agree": 3, "disagree": 0}, "on_each_pair's_order": {"agree": 0, "disagree": 3}}, "r²SCAN against r²SCAN+rVV10": {"on_each_member's_sign": {"agree": 3, "disagree": 0}, "on_each_pair's_order": {"agree": 3, "disagree": 0}, "mean_difference": -17.1, "mean_absolute_difference_as_percent_of_the_mean_size": 27.2, "mean_absolute_difference_in_changes_between_members_as_percent_of_their_mean_size": 14.4}, "PBEsol against r²SCAN+rVV10": {"on_each_member's_sign": {"agree": 3, "disagree": 0}, "on_each_pair's_order": {"agree": 3, "disagree": 0}, "mean_difference": -16.3, "mean_absolute_difference_as_percent_of_the_mean_size": 26.1, "mean_absolute_difference_in_changes_between_members_as_percent_of_their_mean_size": 18.6}, "LDA against r²SCAN+rVV10": {"on_each_member's_sign": {"agree": 3, "disagree": 0}, "on_each_pair's_order": {"agree": 3, "disagree": 0}, "mean_difference": -4.87, "mean_absolute_difference_as_percent_of_the_mean_size": 7.8, "mean_absolute_difference_in_changes_between_members_as_percent_of_their_mean_size": 4.1}, "HSE06 against r²SCAN+rVV10": {"on_each_member's_sign": {"agree": 3, "disagree": 0}, "on_each_pair's_order": {"agree": 0, "disagree": 3}, "mean_difference": -26.2, "mean_absolute_difference_as_percent_of_the_mean_size": 41.9, "mean_absolute_difference_in_changes_between_members_as_percent_of_their_mean_size": 161.9}}}, {"quantity": "the tetragonal (P4₂/nmc) phase's energy over that of the polar phase in the film's named orientation, in meV per formula unit", "methods_and_checks": ["DFT, from structures that the learned potential PET-MAD proposed. Each semilocal functional has its own relaxations, and any other method is a single point on those of r²SCAN+rVV10. A film is a bulk cell, strained from its own composition's stress-free polar phase. This phase takes its lowest orientation on that plane in r²SCAN+rVV10, while the polar one that it's set against isn't turned. The other methods mostly keep that orientation, which needn't be their lowest. The nearest checks against measurements follow, for r²SCAN+rVV10. The tetragonal phase's energy over the monoclinic's at 0 K, against the heats of that change in hot HfO2 and ZrO2: 28% too high on 2 values (mark 30%); the change is 98% off. This missed our marks. Whether the dopants with which one lab found a high remanent polarisation (Y, La, Sr, Ba, Nd, Sm and Er) favour polar over monoclinic HfO2, at 6.25%, more than those with a low one (Al, Ga, In, Mg, Co and Ni): 42 of 42 pairs go the right way. This met our marks. The order within either group wasn't tested. Which way HfO2's phases move with more Y, Sr, Ba, Mg or Ce, against experiment: 5 of 6 go the right way. This met our marks. The wrong one is Mg's."], "members": [{"member": "Hf0.5Zr0.5O2", "note": "Its own record lists a doubt. The cell that is listed as tetragonal is so only on average. It has distorted with the cell's own period, and only 0% of the Hf and Zr that could have eight bonds keep them. An undistorted tetragonal phase would lie higher. In PBEsol, the tetragonal phase distorted past our own limits for counting it as that phase. In LDA, the tetragonal phase distorted past our own limits for counting it as that phase.", "r²SCAN+rVV10": -14.7, "r²SCAN": -32.1, "HSE06": -40.9}, {"member": "HfO2", "note": "No value, as the tetragonal phase distorted past our own limits for counting it as that phase."}, {"member": "ZrO2", "note": "Its own record lists a doubt. The cell that is listed as tetragonal is so only on average. It has distorted with the cell's own period, and only 15% of the Hf and Zr that could have eight bonds keep them. An undistorted tetragonal phase would lie higher.", "r²SCAN+rVV10": 10.4, "r²SCAN": 2.1, "PBEsol": 5.4, "LDA": 13.8, "HSE06": -5.5}], "agreement": {"margin": 2.0, "all methods": {"on_each_member's_sign": {"agree": 1, "disagree": 1}, "on_each_pair's_order": {"agree": 1, "disagree": 0}}, "r²SCAN against r²SCAN+rVV10": {"on_each_member's_sign": {"agree": 2, "disagree": 0}, "on_each_pair's_order": {"agree": 1, "disagree": 0}, "mean_difference": -12.9, "mean_absolute_difference_as_percent_of_the_mean_size": 102.4, "mean_absolute_difference_in_changes_between_members_as_percent_of_their_mean_size": 36.3}, "HSE06 against r²SCAN+rVV10": {"on_each_member's_sign": {"agree": 1, "disagree": 1}, "on_each_pair's_order": {"agree": 1, "disagree": 0}, "mean_difference": -21.1, "mean_absolute_difference_as_percent_of_the_mean_size": 167.7, "mean_absolute_difference_in_changes_between_members_as_percent_of_their_mean_size": 41.0}}}, {"quantity": "the best-oriented polar phase's energy over that of the polar phase in the film's named orientation, in meV per formula unit", "methods_and_checks": ["DFT, from structures that the learned potential PET-MAD proposed. Each semilocal functional has its own relaxations, and any other method is a single point on those of r²SCAN+rVV10. A film is a bulk cell, strained from its own composition's stress-free polar phase. This phase takes its lowest orientation on that plane in r²SCAN+rVV10, while the polar one that it's set against isn't turned. The other methods mostly keep that orientation, which needn't be their lowest. The nearest checks against measurements follow, for r²SCAN+rVV10. The tetragonal phase's energy over the monoclinic's at 0 K, against the heats of that change in hot HfO2 and ZrO2: 28% too high on 2 values (mark 30%); the change is 98% off. This missed our marks. Whether the dopants with which one lab found a high remanent polarisation (Y, La, Sr, Ba, Nd, Sm and Er) favour polar over monoclinic HfO2, at 6.25%, more than those with a low one (Al, Ga, In, Mg, Co and Ni): 42 of 42 pairs go the right way. This met our marks. The order within either group wasn't tested. Which way HfO2's phases move with more Y, Sr, Ba, Mg or Ce, against experiment: 5 of 6 go the right way. This met our marks. The wrong one is Mg's."], "members": [{"member": "Hf0.5Zr0.5O2", "r²SCAN+rVV10": -14.7, "r²SCAN": -14.5, "PBEsol": -13.6, "LDA": -13.4, "HSE06": -13.4}, {"member": "HfO2", "r²SCAN+rVV10": -15.7, "r²SCAN": -15.6, "PBEsol": -14.4, "LDA": -14.4, "HSE06": -11.9}, {"member": "ZrO2", "r²SCAN+rVV10": -13.9, "r²SCAN": -13.8, "PBEsol": -12.9, "LDA": -12.7, "HSE06": -14.7}], "agreement": {"margin": 2.0, "all methods": {"on_each_member's_sign": {"agree": 3, "disagree": 0}, "on_each_pair's_order": {"agree": 0, "disagree": 0, "too_close_to_tell": 3}}, "r²SCAN against r²SCAN+rVV10": {"on_each_member's_sign": {"agree": 3, "disagree": 0}, "on_each_pair's_order": {"agree": 0, "disagree": 0, "too_close_to_tell": 3}, "mean_difference": 0.133, "mean_absolute_difference_as_percent_of_the_mean_size": 0.9, "mean_absolute_difference_in_changes_between_members_as_percent_of_their_mean_size": null}, "PBEsol against r²SCAN+rVV10": {"on_each_member's_sign": {"agree": 3, "disagree": 0}, "on_each_pair's_order": {"agree": 0, "disagree": 0, "too_close_to_tell": 3}, "mean_difference": 1.13, "mean_absolute_difference_as_percent_of_the_mean_size": 7.7, "mean_absolute_difference_in_changes_between_members_as_percent_of_their_mean_size": null}, "LDA against r²SCAN+rVV10": {"on_each_member's_sign": {"agree": 3, "disagree": 0}, "on_each_pair's_order": {"agree": 0, "disagree": 0, "too_close_to_tell": 3}, "mean_difference": 1.27, "mean_absolute_difference_as_percent_of_the_mean_size": 8.6, "mean_absolute_difference_in_changes_between_members_as_percent_of_their_mean_size": null}, "HSE06 against r²SCAN+rVV10": {"on_each_member's_sign": {"agree": 3, "disagree": 0}, "on_each_pair's_order": {"agree": 0, "disagree": 0, "too_close_to_tell": 3}, "mean_difference": 1.43, "mean_absolute_difference_as_percent_of_the_mean_size": 13.3, "mean_absolute_difference_in_changes_between_members_as_percent_of_their_mean_size": null}}}, {"quantity": "the polar phase's gap, in eV", "methods_and_checks": ["DFT, from structures that the learned potential PET-MAD proposed. Each semilocal functional has its own relaxations, and any other method is a single point on those of r²SCAN+rVV10. A film is a bulk cell, strained from its own composition's stress-free polar phase. The gap counts a defect's level. The nearest checks against measurements follow. The HSE06 gap, against a film of Hf0.5Zr0.5O2: 6% too high on 1 value (mark 10%). This met our marks."], "members": [{"member": "Hf0.5Zr0.5O2", "r²SCAN+rVV10": 3.76, "r²SCAN": 3.85, "PBEsol": 3.38, "LDA": 3.34, "HSE06": 4.88}, {"member": "HfO2", "r²SCAN+rVV10": 3.81, "r²SCAN": 3.92, "PBEsol": 3.43, "LDA": 3.37, "HSE06": 4.94}, {"member": "ZrO2", "r²SCAN+rVV10": 3.71, "r²SCAN": 3.8, "PBEsol": 3.33, "LDA": 3.29, "HSE06": 4.82}], "agreement": {"margin": 0.03, "all methods": {"on_each_member's_sign": {"agree": 3, "disagree": 0}, "on_each_pair's_order": {"agree": 2, "disagree": 0, "too_close_to_tell": 1}}, "r²SCAN against r²SCAN+rVV10": {"on_each_member's_sign": {"agree": 3, "disagree": 0}, "on_each_pair's_order": {"agree": 3, "disagree": 0}, "mean_difference": 0.0967, "mean_absolute_difference_as_percent_of_the_mean_size": 2.6, "mean_absolute_difference_in_changes_between_members_as_percent_of_their_mean_size": 20.0}, "PBEsol against r²SCAN+rVV10": {"on_each_member's_sign": {"agree": 3, "disagree": 0}, "on_each_pair's_order": {"agree": 3, "disagree": 0}, "mean_difference": -0.38, "mean_absolute_difference_as_percent_of_the_mean_size": 10.1, "mean_absolute_difference_in_changes_between_members_as_percent_of_their_mean_size": 0.0}, "LDA against r²SCAN+rVV10": {"on_each_member's_sign": {"agree": 3, "disagree": 0}, "on_each_pair's_order": {"agree": 2, "disagree": 0, "too_close_to_tell": 1}, "mean_difference": -0.427, "mean_absolute_difference_as_percent_of_the_mean_size": 11.3, "mean_absolute_difference_in_changes_between_members_as_percent_of_their_mean_size": 20.0}, "HSE06 against r²SCAN+rVV10": {"on_each_member's_sign": {"agree": 3, "disagree": 0}, "on_each_pair's_order": {"agree": 3, "disagree": 0}, "mean_difference": 1.12, "mean_absolute_difference_as_percent_of_the_mean_size": 29.8, "mean_absolute_difference_in_changes_between_members_as_percent_of_their_mean_size": 20.0}}}, {"quantity": "the barrier to uniform reversal by the tetragonal structure, in meV per formula unit", "methods_and_checks": ["DFT, from structures that the learned potential PET-MAD proposed. Each semilocal functional has its own relaxations, and any other method is a single point on those of r²SCAN+rVV10. A film is a bulk cell, strained from its own composition's stress-free polar phase. A barrier is its top over the starting state, so it leaves out the larger climb from any lower structure on the way. Barriers have no measured values. The nearest checks against measurements follow, for r²SCAN+rVV10. The steepest slope of a uniform reversal's energy against its polarisation, on the route where it's least, against the coercive fields along c of (111) HfO2 films with Ce, Y or Zr: 7.7 times as large on 5 values (mark 50%). This missed our marks. Films switch by nuclei and moving walls."], "members": [{"member": "Hf0.5Zr0.5O2", "note": "Its own record lists a doubt. In r²SCAN+rVV10 the band by the tetragonal structure passes through a structure 54 meV per formula unit below both polar states. The barrier that is given counts from the start, and the climb out of that structure is larger. In r²SCAN the band by the tetragonal structure falls into another phase, and has its top between two forms of that, so its top (38.2 meV per formula unit) isn't counted as this route's barrier. In PBEsol the band by the tetragonal structure falls into another phase, and has its top between two forms of that, so its top (39.6 meV per formula unit) isn't counted as this route's barrier.", "r²SCAN+rVV10": 44.5, "LDA": 45.7, "HSE06": 39.6}, {"member": "HfO2", "note": "Its own record lists a doubt. In r²SCAN the band by the tetragonal structure falls into another phase, and has its top between two forms of that, so its top (48.8 meV per formula unit) isn't counted as this route's barrier. In PBEsol the band by the tetragonal structure falls into another phase, and has its top between two forms of that, so its top (50.7 meV per formula unit) isn't counted as this route's barrier.", "r²SCAN+rVV10": 58.8, "LDA": 60.6, "HSE06": 51.5}, {"member": "ZrO2", "note": "Its own record lists a doubt. In r²SCAN the band by the tetragonal structure falls into another phase, and has its top between two forms of that, so its top (24.1 meV per formula unit) isn't counted as this route's barrier.", "r²SCAN+rVV10": 32.7, "PBEsol": 34.6, "LDA": 34.7, "HSE06": 34.2}], "agreement": {"margin": 2.0, "all methods": {"on_each_member's_sign": {"agree": 3, "disagree": 0}, "on_each_pair's_order": {"agree": 3, "disagree": 0}}, "LDA against r²SCAN+rVV10": {"on_each_member's_sign": {"agree": 3, "disagree": 0}, "on_each_pair's_order": {"agree": 3, "disagree": 0}, "mean_difference": 1.67, "mean_absolute_difference_as_percent_of_the_mean_size": 3.7, "mean_absolute_difference_in_changes_between_members_as_percent_of_their_mean_size": 3.1}, "HSE06 against r²SCAN+rVV10": {"on_each_member's_sign": {"agree": 3, "disagree": 0}, "on_each_pair's_order": {"agree": 3, "disagree": 0}, "mean_difference": -3.57, "mean_absolute_difference_as_percent_of_the_mean_size": 10.1, "mean_absolute_difference_in_changes_between_members_as_percent_of_their_mean_size": 33.7}}}, {"quantity": "the barrier to uniform reversal across the cation planes, in meV per formula unit", "methods_and_checks": ["DFT, from structures that the learned potential PET-MAD proposed. Each semilocal functional has its own relaxations, and any other method is a single point on those of r²SCAN+rVV10. A film is a bulk cell, strained from its own composition's stress-free polar phase. A barrier is its top over the starting state, so it leaves out the larger climb from any lower structure on the way. Barriers have no measured values. The nearest checks against measurements follow, for r²SCAN+rVV10. The steepest slope of a uniform reversal's energy against its polarisation, on the route where it's least, against the coercive fields along c of (111) HfO2 films with Ce, Y or Zr: 7.7 times as large on 5 values (mark 50%). This missed our marks. Films switch by nuclei and moving walls."], "members": [{"member": "Hf0.5Zr0.5O2", "r²SCAN+rVV10": 152.6, "r²SCAN": 170.3, "PBEsol": 154.2, "LDA": 143.3, "HSE06": 189.4}, {"member": "HfO2", "r²SCAN+rVV10": 168.0, "r²SCAN": 186.2, "PBEsol": 168.5, "LDA": 158.0, "HSE06": 202.8}, {"member": "ZrO2", "r²SCAN+rVV10": 140.0, "r²SCAN": 157.9, "PBEsol": 142.4, "LDA": 130.9, "HSE06": 179.7}], "agreement": {"margin": 2.0, "all methods": {"on_each_member's_sign": {"agree": 3, "disagree": 0}, "on_each_pair's_order": {"agree": 3, "disagree": 0}}, "r²SCAN against r²SCAN+rVV10": {"on_each_member's_sign": {"agree": 3, "disagree": 0}, "on_each_pair's_order": {"agree": 3, "disagree": 0}, "mean_difference": 17.9, "mean_absolute_difference_as_percent_of_the_mean_size": 11.7, "mean_absolute_difference_in_changes_between_members_as_percent_of_their_mean_size": 1.8}, "PBEsol against r²SCAN+rVV10": {"on_each_member's_sign": {"agree": 3, "disagree": 0}, "on_each_pair's_order": {"agree": 3, "disagree": 0}, "mean_difference": 1.5, "mean_absolute_difference_as_percent_of_the_mean_size": 1.0, "mean_absolute_difference_in_changes_between_members_as_percent_of_their_mean_size": 6.8}, "LDA against r²SCAN+rVV10": {"on_each_member's_sign": {"agree": 3, "disagree": 0}, "on_each_pair's_order": {"agree": 3, "disagree": 0}, "mean_difference": -9.47, "mean_absolute_difference_as_percent_of_the_mean_size": 6.2, "mean_absolute_difference_in_changes_between_members_as_percent_of_their_mean_size": 3.2}, "HSE06 against r²SCAN+rVV10": {"on_each_member's_sign": {"agree": 3, "disagree": 0}, "on_each_pair's_order": {"agree": 3, "disagree": 0}, "mean_difference": 37.1, "mean_absolute_difference_as_percent_of_the_mean_size": 24.2, "mean_absolute_difference_in_changes_between_members_as_percent_of_their_mean_size": 17.5}}}, {"quantity": "the barrier on the lowest free path found, in meV per formula unit", "methods_and_checks": ["DFT, from structures that the learned potential PET-MAD proposed. Each semilocal functional has its own relaxations, and any other method is a single point on those of r²SCAN+rVV10. A film is a bulk cell, strained from its own composition's stress-free polar phase. A barrier is its top over the starting state, so it leaves out the larger climb from any lower structure on the way. On a free path the rows of atoms needn't reverse in step, so its barrier depends on the cell's size. The main method is r²SCAN+rVV10. The other methods have only the saddle that is highest in the main one. Barriers have no measured values. The nearest checks against measurements follow, for r²SCAN+rVV10. The steepest slope of a uniform reversal's energy against its polarisation, on the route where it's least, against the coercive fields along c of (111) HfO2 films with Ce, Y or Zr: 7.7 times as large on 5 values (mark 50%). This missed our marks. Films switch by nuclei and moving walls."], "members": [{"member": "Hf0.5Zr0.5O2", "note": "Its rows are in step at its top. Its own record lists a doubt. In PET-MAD the free path passes through a structure 57 meV per formula unit below both polar states. The barrier that is given counts from the start, and the climb out of that structure is larger. The structure found as the free path's top lies no higher than an end of its path in HSE06 (5.5 meV per formula unit), so it's no top there, and isn't given as a barrier. ", "r²SCAN": 7.2, "PBEsol": 10.3, "LDA": 17.1}, {"member": "HfO2", "note": "Its rows are in step at its top. Its own record lists a doubt. In PET-MAD the free path passes through a structure 75 meV per formula unit below both polar states. The barrier that is given counts from the start, and the climb out of that structure is larger. The structure found as the free path's top lies no higher than an end of its path in HSE06 (-2.2 meV per formula unit), so it's no top there, and isn't given as a barrier. r²SCAN+rVV10 found no saddle near the free path's top, which was only relaxed across PET-MAD's path, and wasn't relaxed in other functionals. The free path's top lies at 0.31 eV a cell in PET-MAD and 0.28 in r²SCAN+rVV10, where an atom has moved 0.76 Å from the path. So the search is a poor guide here, and it wasn't tested that this saddle still joins the two states.", "r²SCAN+rVV10": 8.9}, {"member": "ZrO2", "note": "Its rows are in step at its top. Its own record lists a doubt. In PET-MAD the free path passes through a structure 57 meV per formula unit below both polar states. The barrier that is given counts from the start, and the climb out of that structure is larger. The structure found as the free path's top lies no higher than an end of its path in HSE06 (3.5 meV per formula unit), so it's no top there, and isn't given as a barrier.", "r²SCAN+rVV10": 11.5, "r²SCAN": 7.3, "PBEsol": 9.9, "LDA": 15.3}]}, {"quantity": "the polarisation that reverses by the tetragonal structure, in μC/cm²", "methods_and_checks": ["DFT, from structures that the learned potential PET-MAD proposed. Each semilocal functional has its own relaxations, and any other method is a single point on those of r²SCAN+rVV10. A film is a bulk cell, strained from its own composition's stress-free polar phase. The nearest checks against measurements follow, for r²SCAN+rVV10. The polarisation by the tetragonal route, against spontaneous ones inferred from Y-doped HfO2 films: 12% off on 3 values (mark 20%). This met our marks. That polarisation, against √3 times the remanent one of (111) HfO2 films with Ce, Y or Zr: 2.1 times as large on 5 values (mark 20%); the changes are 46% off; 2 of 2 go the right way. This missed our marks. A remanent value counts only the part of a film that is polar and switches."], "members": [{"member": "Hf0.5Zr0.5O2", "r²SCAN+rVV10": 42.1, "r²SCAN": 39.5, "PBEsol": 42.9, "LDA": 46.3}, {"member": "HfO2", "r²SCAN+rVV10": 42.6, "r²SCAN": 40.0, "PBEsol": 43.2, "LDA": 46.7}, {"member": "ZrO2", "r²SCAN+rVV10": 41.3, "r²SCAN": 38.6, "PBEsol": 42.4, "LDA": 45.7}], "agreement": {"margin": 0.3, "all methods": {"on_each_member's_sign": {"agree": 3, "disagree": 0}, "on_each_pair's_order": {"agree": 2, "disagree": 0, "too_close_to_tell": 1}}, "r²SCAN against r²SCAN+rVV10": {"on_each_member's_sign": {"agree": 3, "disagree": 0}, "on_each_pair's_order": {"agree": 3, "disagree": 0}, "mean_difference": -2.63, "mean_absolute_difference_as_percent_of_the_mean_size": 6.3, "mean_absolute_difference_in_changes_between_members_as_percent_of_their_mean_size": 7.7}, "PBEsol against r²SCAN+rVV10": {"on_each_member's_sign": {"agree": 3, "disagree": 0}, "on_each_pair's_order": {"agree": 2, "disagree": 0, "too_close_to_tell": 1}, "mean_difference": 0.833, "mean_absolute_difference_as_percent_of_the_mean_size": 2.0, "mean_absolute_difference_in_changes_between_members_as_percent_of_their_mean_size": 38.5}, "LDA against r²SCAN+rVV10": {"on_each_member's_sign": {"agree": 3, "disagree": 0}, "on_each_pair's_order": {"agree": 3, "disagree": 0}, "mean_difference": 4.23, "mean_absolute_difference_as_percent_of_the_mean_size": 10.1, "mean_absolute_difference_in_changes_between_members_as_percent_of_their_mean_size": 23.1}}}, {"quantity": "the polarisation that reverses across the cation planes, in μC/cm²", "methods_and_checks": ["DFT, from structures that the learned potential PET-MAD proposed. Each semilocal functional has its own relaxations, and any other method is a single point on those of r²SCAN+rVV10. A film is a bulk cell, strained from its own composition's stress-free polar phase. The nearest checks against measurements follow, for r²SCAN+rVV10. The polarisation by the tetragonal route, against spontaneous ones inferred from Y-doped HfO2 films: 12% off on 3 values (mark 20%). This met our marks. That polarisation, against √3 times the remanent one of (111) HfO2 films with Ce, Y or Zr: 2.1 times as large on 5 values (mark 20%); the changes are 46% off; 2 of 2 go the right way. This missed our marks. A remanent value counts only the part of a film that is polar and switches."], "members": [{"member": "Hf0.5Zr0.5O2", "r²SCAN+rVV10": 68.9, "r²SCAN": 71.0, "PBEsol": 68.6, "LDA": 67.0}, {"member": "HfO2", "r²SCAN+rVV10": 69.7, "r²SCAN": 71.7, "PBEsol": 69.2, "LDA": 67.6}, {"member": "ZrO2", "r²SCAN+rVV10": 69.1, "r²SCAN": 71.3, "PBEsol": 68.7, "LDA": 67.0}], "agreement": {"margin": 0.3, "all methods": {"on_each_member's_sign": {"agree": 3, "disagree": 0}, "on_each_pair's_order": {"agree": 2, "disagree": 0, "too_close_to_tell": 1}}, "r²SCAN against r²SCAN+rVV10": {"on_each_member's_sign": {"agree": 3, "disagree": 0}, "on_each_pair's_order": {"agree": 2, "disagree": 0, "too_close_to_tell": 1}, "mean_difference": 2.1, "mean_absolute_difference_as_percent_of_the_mean_size": 3.0, "mean_absolute_difference_in_changes_between_members_as_percent_of_their_mean_size": 25.0}, "PBEsol against r²SCAN+rVV10": {"on_each_member's_sign": {"agree": 3, "disagree": 0}, "on_each_pair's_order": {"agree": 2, "disagree": 0, "too_close_to_tell": 1}, "mean_difference": -0.4, "mean_absolute_difference_as_percent_of_the_mean_size": 0.6, "mean_absolute_difference_in_changes_between_members_as_percent_of_their_mean_size": 25.0}, "LDA against r²SCAN+rVV10": {"on_each_member's_sign": {"agree": 3, "disagree": 0}, "on_each_pair's_order": {"agree": 2, "disagree": 0, "too_close_to_tell": 1}, "mean_difference": -2.03, "mean_absolute_difference_as_percent_of_the_mean_size": 2.9, "mean_absolute_difference_in_changes_between_members_as_percent_of_their_mean_size": 25.0}}}]}